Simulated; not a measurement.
{"formula": "Na3PS4", "space_group": "I-43m", "property": "Pockels effect", "method": {"name": "r²SCAN perturbation theory for χ⁽²⁾, the Raman tensors, the Born charges and the vibrations at Γ, in a clamped cell at 0 K and at low optical frequency", "program": "The DFT code, with our own scripts for combining those by Veithen, Gonze and Ghosez's formula", "known_error": "In our tests on ten bulk crystals with gaps over 1.5 eV in r²SCAN, a main entry was typically 16% from the measured one and 0.6 to 1.3 times it, but three or four times off against films of AlN and GaN, and other entries were rougher."}, "notes": ["r is in Voigt's notation, with x, y and z along a, b and c. Symmetry gives the entries that aren't listed, and all change sign in the inverted crystal.", "Each largest value is over all polarisations of the light and directions of the field. The field's sense, which isn't given, is the one that makes r positive, and its parts' signs follow that.", "A field E changes the refractive index n by −n³rE/2.", "A direction in square brackets is a lattice vector's.", "The remaining notes are on the crystal's structure and ground state.", "The gap in r²SCAN is typically 20 to 30% too narrow, by our tests."], "values": {"largest_r_pm_per_V": 3.09, "largest_n3r_pm_per_V": 23.9, "largest_n3r_over_the_permittivity_along_the_field_pm_per_V": 2.15, "of_the_largest_r": {"light_polarised": "along [111]", "field": "along [111]", "electrons_part_pm_per_V": 2.99, "ions_part_pm_per_V": 0.1, "clamped_permittivity_along_the_field": 11.1, "vibrations_that_give_most": [{"frequency_cm-1": 281, "part_pm_per_V": 1.02, "kinetic_energy": "82% on S and 13% on P"}, {"frequency_cm-1": 523, "part_pm_per_V": -0.47, "kinetic_energy": "63% on P and 37% on S"}, {"frequency_cm-1": 192, "part_pm_per_V": -0.25, "kinetic_energy": "81% on Na and 13% on S"}]}, "r_pm_per_V": {"r41": -2.68}, "electrons_parts_pm_per_V": {"r41": -2.59}, "ions_parts_pm_per_V": {"r41": -0.09}, "refractive_index": 1.978}, "structure": {"cell": {"a": 6.977}, "sites": [["Na", "6b", 0, 0.5, 0.5], ["P", "2a", 0, 0, 0], ["S", "8c", 0.1705, 0.1705, 0.1705]], "relaxed_in": "r²SCAN", "starting_structure": "a calculated one from the Open Quantum Materials Database"}, "ground_state": {"method": "r²SCAN", "program": "dft", "energy_above_hull_meV_per_atom": 6, "magnetic_order": "none"}, "notes_on_the_results": {"notes": ["The electrons' response keeps r²SCAN's own gap, which is about 2.7 eV on its k-mesh, though a mesh can miss the band edges. The cell is clamped, as above its acoustic resonances, so the part that a piezoelectric strain adds is left out.", "The product n³r is largest for about the same light and field as r.", "The ratio of n³r to the clamped permittivity along the field is largest for about the same light and field as r.", "The remaining notes are on the crystal's structure and ground state.", "The crystal lies 6 meV per atom above another structure of this formula, a measured one (COD 7229732) in space group P-42_1c."]}, "run_times": {"this_property": ["r²SCAN DFPT Raman tensors and χ⁽²⁾ with their ground state (8 atoms, 4×4×4 k-mesh, further k-points of its own for the field's response): 18 s on 16 vCPUs (Intel Xeon).", "r²SCAN DFPT Γ-point phonons, permittivity and Born charges with their ground state (8 atoms, 5×5×5 k-mesh, further k-points of its own for the field's response): 24 s on 16 vCPUs (Intel Xeon).", "Together these used 11 vCPU-minutes."]}}